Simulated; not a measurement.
{"series": "Wet etching by HF, with 3 further water molecules: In(OH)₂(H₂O) bound to an element of group V", "what_changes": "the group that leaves", "about": "These values are gathered from the members' own records, and the series may have further members that aren't given here. A pair of members is compared in the methods that have both. The methods disagree on it if two put it in opposite orders, each by more than any stated margin, and it's otherwise too close to tell if one is within that margin. Signs are counted likewise. A percentage is null where the mean size is within the margin. Agreement between methods doesn't show that they're right.", "quantities": [{"quantity": "the free-energy barrier at 25 °C, in kJ/mol, as the largest rise from the separate reactants, their complex or an intermediate", "methods_and_checks": ["Each cluster is a free molecule, whose name gives the bond that breaks after a dash, or as atoms 1 and 2 of its SMILES, and one step's rate isn't a film's etch rate. The functionals' values are def2-TZVPD single points by PySCF 2.15.1, in SMD water unless another continuum is named, on B3LYP-D4's structures, which a learned potential proposed, and with B3LYP-D4's vibrations. Any CCSD(T) is Psi4 1.11's DLPNO, with MP2's correction to the basis limit and ωB97M-V's solvation. The separate reactants are the cluster alone, and the etchant with its waters, each at 1 mol/L but for water, which is pure. Every method's barrier is along the path whose top is the lowest found by ωB97M-V, though it may start from a minimum beside that path, and every method's highest free energy is on that same path, which needn't be the lowest by the other methods. These calculations missed their check against measurements. ωB97M-V's barriers are 13 kJ/mol (17%) off on average for molecules in water, and order 49 of 53 clearly different pairs rightly, but its differences are about as far off as the measured ones are large. Against films' etch rates it's 27 kJ/mol (30%) off for Si, Ge and their compounds, and 44 (54%) too low for metals' oxides. It orders only 24 of 35 clear pairs of films rightly, and wrongly makes nitride faster than silica in dilute HF, and Ge slower than Si in H₂O₂.", "A metal starts with at most four neighbours here, fewer than it has in many solids, and so may react far more easily than its film. Its levels include its uptake of water, which is taken to be fast, so they aren't like for like with a nonmetal's. It can take up only the case's own few waters, which it shares with any second metal, so it may still have too few."], "members": [{"member": "In(OH)₂(H₂O)–NH₂", "note": "Binding first. The cluster's form has NH₃(In) and OH(In) in place of the named form's NH₂(In) and OH₂(In), since none was found that is clearly lower by ωB97M-V.", "ωB97M-V": 49.7, "PBE0-D3(BJ)": 47.4, "r²SCAN-D4": 51.9, "LC-ωPBE-D3(BJ)": 50.8, "ωB97M-V in C-PCM": 50.5}, {"member": "In(OH)₂(H₂O)–PH₂", "note": "Binding first.", "ωB97M-V": 82.2, "PBE0-D3(BJ)": 80.1, "r²SCAN-D4": 72.8, "LC-ωPBE-D3(BJ)": 65.4, "CCSD(T)": 85.3, "ωB97M-V in C-PCM": 92.6}, {"member": "In(OH)₂(H₂O)–AsH₂", "note": "Binding first.", "ωB97M-V": 97.7, "PBE0-D3(BJ)": 95.6, "r²SCAN-D4": 87.4, "LC-ωPBE-D3(BJ)": 81.4, "CCSD(T)": 106.0, "ωB97M-V in C-PCM": 103.7}], "agreement": {"margin": 4.0, "all methods": {"on_each_member's_sign": {"agree": 3, "disagree": 0}, "on_each_pair's_order": {"agree": 3, "disagree": 0}}, "PBE0-D3(BJ) against ωB97M-V": {"on_each_member's_sign": {"agree": 3, "disagree": 0}, "on_each_pair's_order": {"agree": 3, "disagree": 0}, "mean_difference": -2.17, "mean_absolute_difference_as_percent_of_the_mean_size": 2.8, "mean_absolute_difference_in_changes_between_members_as_percent_of_their_mean_size": 0.4}, "r²SCAN-D4 against ωB97M-V": {"on_each_member's_sign": {"agree": 3, "disagree": 0}, "on_each_pair's_order": {"agree": 3, "disagree": 0}, "mean_difference": -5.83, "mean_absolute_difference_as_percent_of_the_mean_size": 9.5, "mean_absolute_difference_in_changes_between_members_as_percent_of_their_mean_size": 26.0}, "LC-ωPBE-D3(BJ) against ωB97M-V": {"on_each_member's_sign": {"agree": 3, "disagree": 0}, "on_each_pair's_order": {"agree": 3, "disagree": 0}, "mean_difference": -10.7, "mean_absolute_difference_as_percent_of_the_mean_size": 14.9, "mean_absolute_difference_in_changes_between_members_as_percent_of_their_mean_size": 37.3}, "ωB97M-V in C-PCM against ωB97M-V": {"on_each_member's_sign": {"agree": 3, "disagree": 0}, "on_each_pair's_order": {"agree": 3, "disagree": 0}, "mean_difference": 5.73, "mean_absolute_difference_as_percent_of_the_mean_size": 7.5, "mean_absolute_difference_in_changes_between_members_as_percent_of_their_mean_size": 20.0}, "CCSD(T) against ωB97M-V": {"on_each_member's_sign": {"agree": 2, "disagree": 0}, "on_each_pair's_order": {"agree": 1, "disagree": 0}, "mean_difference": 5.7, "mean_absolute_difference_as_percent_of_the_mean_size": 6.3, "mean_absolute_difference_in_changes_between_members_as_percent_of_their_mean_size": 33.5}}}, {"quantity": "the path's highest free energy above the separate reactants at 25 °C, in kJ/mol", "methods_and_checks": ["Each cluster is a free molecule, whose name gives the bond that breaks after a dash, or as atoms 1 and 2 of its SMILES, and one step's rate isn't a film's etch rate. The functionals' values are def2-TZVPD single points by PySCF 2.15.1, in SMD water unless another continuum is named, on B3LYP-D4's structures, which a learned potential proposed, and with B3LYP-D4's vibrations. Any CCSD(T) is Psi4 1.11's DLPNO, with MP2's correction to the basis limit and ωB97M-V's solvation. The separate reactants are the cluster alone, and the etchant with its waters, each at 1 mol/L but for water, which is pure. Every method's barrier is along the path whose top is the lowest found by ωB97M-V, though it may start from a minimum beside that path, and every method's highest free energy is on that same path, which needn't be the lowest by the other methods. These calculations missed their check against measurements. ωB97M-V's barriers are 13 kJ/mol (17%) off on average for molecules in water, and order 49 of 53 clearly different pairs rightly, but its differences are about as far off as the measured ones are large. Against films' etch rates it's 27 kJ/mol (30%) off for Si, Ge and their compounds, and 44 (54%) too low for metals' oxides. It orders only 24 of 35 clear pairs of films rightly, and wrongly makes nitride faster than silica in dilute HF, and Ge slower than Si in H₂O₂.", "A metal starts with at most four neighbours here, fewer than it has in many solids, and so may react far more easily than its film. Its levels include its uptake of water, which is taken to be fast, so they aren't like for like with a nonmetal's. It can take up only the case's own few waters, which it shares with any second metal, so it may still have too few."], "members": [{"member": "In(OH)₂(H₂O)–NH₂", "ωB97M-V": 8.2, "PBE0-D3(BJ)": 16.5, "r²SCAN-D4": 2.4, "LC-ωPBE-D3(BJ)": 16.5, "ωB97M-V in C-PCM": -7.6}, {"member": "In(OH)₂(H₂O)–PH₂", "ωB97M-V": 49.9, "PBE0-D3(BJ)": 44.6, "r²SCAN-D4": 34.6, "LC-ωPBE-D3(BJ)": 35.5, "CCSD(T)": 57.5, "ωB97M-V in C-PCM": 50.5}, {"member": "In(OH)₂(H₂O)–AsH₂", "ωB97M-V": 64.1, "PBE0-D3(BJ)": 57.3, "r²SCAN-D4": 46.2, "LC-ωPBE-D3(BJ)": 49.9, "CCSD(T)": 77.0, "ωB97M-V in C-PCM": 64.3}], "agreement": {"margin": 4.0, "all methods": {"on_each_member's_sign": {"agree": 2, "disagree": 1}, "on_each_pair's_order": {"agree": 3, "disagree": 0}}, "PBE0-D3(BJ) against ωB97M-V": {"on_each_member's_sign": {"agree": 3, "disagree": 0}, "on_each_pair's_order": {"agree": 3, "disagree": 0}, "mean_difference": -1.27, "mean_absolute_difference_as_percent_of_the_mean_size": 16.7, "mean_absolute_difference_in_changes_between_members_as_percent_of_their_mean_size": 27.0}, "r²SCAN-D4 against ωB97M-V": {"on_each_member's_sign": {"agree": 2, "disagree": 0, "too_close_to_tell": 1}, "on_each_pair's_order": {"agree": 3, "disagree": 0}, "mean_difference": -13.0, "mean_absolute_difference_as_percent_of_the_mean_size": 31.9, "mean_absolute_difference_in_changes_between_members_as_percent_of_their_mean_size": 21.6}, "LC-ωPBE-D3(BJ) against ωB97M-V": {"on_each_member's_sign": {"agree": 3, "disagree": 0}, "on_each_pair's_order": {"agree": 3, "disagree": 0}, "mean_difference": -6.77, "mean_absolute_difference_as_percent_of_the_mean_size": 30.2, "mean_absolute_difference_in_changes_between_members_as_percent_of_their_mean_size": 40.6}, "ωB97M-V in C-PCM against ωB97M-V": {"on_each_member's_sign": {"agree": 2, "disagree": 1}, "on_each_pair's_order": {"agree": 3, "disagree": 0}, "mean_difference": -5.0, "mean_absolute_difference_as_percent_of_the_mean_size": 13.6, "mean_absolute_difference_in_changes_between_members_as_percent_of_their_mean_size": 29.3}, "CCSD(T) against ωB97M-V": {"on_each_member's_sign": {"agree": 2, "disagree": 0}, "on_each_pair's_order": {"agree": 1, "disagree": 0}, "mean_difference": 10.3, "mean_absolute_difference_as_percent_of_the_mean_size": 18.0, "mean_absolute_difference_in_changes_between_members_as_percent_of_their_mean_size": 37.3}}}, {"quantity": "the free energy of the whole reaction with the neutral reagent, between separate molecules with no explicit water at 25 °C, in kJ/mol", "methods_and_checks": ["Each cluster is a free molecule, whose name gives the bond that breaks after a dash, or as atoms 1 and 2 of its SMILES, and one step's rate isn't a film's etch rate. The functionals' values are def2-TZVPD single points by PySCF 2.15.1, in SMD water unless another continuum is named, on B3LYP-D4's structures, which a learned potential proposed, and with B3LYP-D4's vibrations. Any CCSD(T) is Psi4 1.11's DLPNO, with MP2's correction to the basis limit and ωB97M-V's solvation. The separate reactants are the cluster alone, and the etchant with its waters, each at 1 mol/L but for water, which is pure.", "Against eight measured equilibria, ωB97M-V's net reactions are 28 kJ/mol (109%) too favourable for the four in which HF replaces a borate's OH, and 6 (47%) off on average for the rest.", "Against the NBS tables (Wagman et al., J. Phys. Chem. Ref. Data 11, Suppl. 2, 1982), ωB97M-V in SMD hydrates a lone HF 14 kJ/mol (43%) too weakly, and a water 4 kJ/mol (16%) too strongly, which by itself makes the side with HF too high."], "members": [{"member": "In(OH)₂(H₂O)–NH₂", "note": "The form of [NH2][In]([OH])([OH])<-[OH2] that is used has NH₃(In) and OH(In) in place of the named form's NH₂(In) and OH₂(In), since none was found that is clearly lower by ωB97M-V.", "ωB97M-V": -7.9, "PBE0-D3(BJ)": -3.6, "r²SCAN-D4": -9.3, "LC-ωPBE-D3(BJ)": -5.2, "CCSD(T)": -4.7, "ωB97M-V in C-PCM": -4.4}, {"member": "In(OH)₂(H₂O)–PH₂", "ωB97M-V": -19.4, "PBE0-D3(BJ)": -7.4, "r²SCAN-D4": -18.3, "LC-ωPBE-D3(BJ)": -23.5, "CCSD(T)": -17.1, "ωB97M-V in C-PCM": -15.3}, {"member": "In(OH)₂(H₂O)–AsH₂", "ωB97M-V": -2.2, "PBE0-D3(BJ)": 9.6, "r²SCAN-D4": -1.9, "LC-ωPBE-D3(BJ)": -8.7, "CCSD(T)": 0.4, "ωB97M-V in C-PCM": 1.5}], "agreement": {"margin": 4.0, "all methods": {"on_each_member's_sign": {"agree": 1, "disagree": 1, "too_close_to_tell": 1}, "on_each_pair's_order": {"agree": 1, "disagree": 0, "too_close_to_tell": 2}}, "PBE0-D3(BJ) against ωB97M-V": {"on_each_member's_sign": {"agree": 1, "disagree": 0, "too_close_to_tell": 2}, "on_each_pair's_order": {"agree": 2, "disagree": 0, "too_close_to_tell": 1}, "mean_difference": 9.37, "mean_absolute_difference_as_percent_of_the_mean_size": 95.3, "mean_absolute_difference_in_changes_between_members_as_percent_of_their_mean_size": 44.8}, "r²SCAN-D4 against ωB97M-V": {"on_each_member's_sign": {"agree": 2, "disagree": 0, "too_close_to_tell": 1}, "on_each_pair's_order": {"agree": 3, "disagree": 0}, "mean_difference": 0.0, "mean_absolute_difference_as_percent_of_the_mean_size": 9.5, "mean_absolute_difference_in_changes_between_members_as_percent_of_their_mean_size": 14.5}, "LC-ωPBE-D3(BJ) against ωB97M-V": {"on_each_member's_sign": {"agree": 2, "disagree": 0, "too_close_to_tell": 1}, "on_each_pair's_order": {"agree": 2, "disagree": 0, "too_close_to_tell": 1}, "mean_difference": -2.63, "mean_absolute_difference_as_percent_of_the_mean_size": 45.1, "mean_absolute_difference_in_changes_between_members_as_percent_of_their_mean_size": 53.5}, "CCSD(T) against ωB97M-V": {"on_each_member's_sign": {"agree": 2, "disagree": 0, "too_close_to_tell": 1}, "on_each_pair's_order": {"agree": 3, "disagree": 0}, "mean_difference": 2.7, "mean_absolute_difference_as_percent_of_the_mean_size": 27.5, "mean_absolute_difference_in_changes_between_members_as_percent_of_their_mean_size": 5.2}, "ωB97M-V in C-PCM against ωB97M-V": {"on_each_member's_sign": {"agree": 2, "disagree": 0, "too_close_to_tell": 1}, "on_each_pair's_order": {"agree": 3, "disagree": 0}, "mean_difference": 3.77, "mean_absolute_difference_as_percent_of_the_mean_size": 38.3, "mean_absolute_difference_in_changes_between_members_as_percent_of_their_mean_size": 3.5}}}]}